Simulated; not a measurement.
{"formula": "LaP", "space_group": "Fm-3m", "property": "the gap's shift by zero-point motion and by warming, and its slope", "method": {"name": "the gap with temperature, starting from the crystal as relaxed in r²SCAN", "program": "VASP 6.6.1; our DFT code; the learned potential PET-MAD; the learned potential PET-OMat", "settings": {"functional": "r2SCAN"}, "run_in": "r²SCAN", "in_general": "Second-order perturbation theory (Allen, Heine and Cardona, non-adiabatic) shifts the ground state's band edges by PBEsol's or r²SCAN's harmonic phonons, corrected for long polar waves. Thermal expansion comes from a learned potential, which relaxes the crystal itself, and its effect from the ground state's method. Anharmonicity, spin–orbit coupling and excitons are omitted. PBE's zero-point shifts mostly lie within 25% of measured ones (Miglio and others, 2020), and slopes are usually too gentle. A run that names no functional takes r²SCAN where the tool allows that for the crystal, and otherwise PBEsol. In our tests on 15 crystals, r²SCAN's zero-point shifts were 40% over measured ones at the median. PBEsol's shifts are ABINIT's or Quantum ESPRESSO 7.5's, with our own pseudopotentials. r²SCAN's are VASP's, from displaced supercells. Our scripts join the sums and work out α, the expansion, supercells' force constants and, outside ABINIT, the longest waves."}, "caution": "Some of these results are doubtful; see the notes after them.", "structure": {"cell": {"a": 6.071}, "sites": [["La", "4a", 0, 0, 0], ["P", "4b", 0.5, 0.5, 0.5]], "relaxed_in": "r²SCAN", "starting_structure": "a measured one from the Crystallography Open Database"}, "values": {"zero-point_shift_of_the_gap_with_r²SCAN's_phonons_in_meV": null, "shift_of_the_gap_at_300_K_from_the_static_crystal's_with_r²SCAN's_phonons_in_meV": null, "change_of_the_gap_with_temperature_near_300_K_with_r²SCAN's_phonons_in_meV/K": null, "change_of_the_gap_with_temperature_near_300_K_at_a_fixed_lattice_with_r²SCAN's_phonons_in_meV/K": null, "zero-point_shift_of_the_gap_at_a_fixed_lattice_with_r²SCAN's_phonons_in_meV": null, "shift_of_the_gap_at_300_K_at_a_fixed_lattice_with_r²SCAN's_phonons_in_meV": null, "band_gap_at_300_K_with_r²SCAN's_phonons_in_eV": null, "Fröhlich_coupling_α_of_the_more_strongly_coupled_carrier_with_r²SCAN's_phonons": null}, "notes_on_the_results": {"notes": ["The gap with temperature, by the non-adiabatic theory of Allen, Heine and Cardona in VASP, with r²SCAN's electrons and harmonic phonons in the ground state's own cell: not settled. In r²SCAN its gap is only 0.11 eV, which is under the 0.2 eV from which this project trusts the theory. What was calculated follows, but may be far off, and counts as no value. Between the ground state's band edges this calculation has a gap of 0.11 eV.", "At a fixed lattice, zero-point motion moves the valence edge (at Γ) by +16 meV and the conduction edge (at X) by +11, and so the gap by −5. At 300 K these are +18, +41 and +22 meV.", "For comparison, the long-range field of polar phonons alone would bind a hole by 15 meV (α = 0.45, with ⟨√m⟩² = 0.41 electron masses), and an electron by 10 meV (α = 0.29, with ⟨√m⟩² = 0.17 electron masses). That is Fröhlich's αħω, with ε∞ = 18.0, ε₀ = 47.8 and a mean polar phonon of 34 meV. The Born charges and ε∞ are by perturbation theory in our DFT code, with r²SCAN.", "The phonons' mean energy is 20 meV. The atoms' root mean square displacements along one axis at 0 and 300 K are, in pm: P 5.2 and 8.8; La 3.5 and 8.0.", "The thermal expansion is by the quasi-harmonic approximation to first order, in the learned potential PET-MAD, on a structure that the potential relaxed and DFT didn't. Put on the ground state's own cell, it changes the volume by +0.40% at 0 K and +1.10% at 300 K. In r²SCAN that moves the gap by +10 and +26 meV, with a slope of +0.076 meV/K near 300 K. A second learned potential, PET-OMat, gives its own expansion, likewise of a structure that it relaxed, by which the gap in r²SCAN moves by +9 and +25 meV, with a slope of +0.072 meV/K. Such potentials' expansions are typically 10 to 20% off measurement.", "In all, the gap lies +5 meV from the static crystal's at 0 K, and +49 meV at 300 K. Near 300 K it changes by +0.193 meV/K: +0.117 by vibrations and +0.076 by expansion. With r²SCAN's static gap of 0.10 eV, that leaves 0.15 eV at 300 K. None of these shifts is settled.", "The phonons were calculated in one supercell, of 54 atoms and with one wave vector for its electrons, and interpolated to a mesh of 28×28×28, with a correction for longer polar waves. Halving that mesh moves the shifts at 0 and 300 K by 6 and 2 meV, and the slope by 0.02 meV/K. The gap is narrower than any on which the supercell's one wave vector has been tested, so that may screen the vibrations wrongly. r²SCAN puts the empty f bands of La too low, so its conduction edge may have more f character than the real one, and shift differently."], "on_the_method": {"caveats": ["A second learned potential, PET-OMat, gives its own expansion, likewise of a structure that it relaxed, by which the gap in r²SCAN moves by +9 and +25 meV, with a slope of +0.072 meV/K. Such potentials' expansions are typically 10 to 20% off measurement."]}}, "run_times": {"this_calculation": ["Our DFT code, r²SCAN single point, 8 runs (2 atoms, 9×9×9 k-mesh): 1 s each on 4 vCPUs (AMD EPYC), summing to 8 s.", "Our DFT code, r²SCAN DFPT permittivity and Born charges with their ground state (2 atoms, 9×9×9 k-mesh, 12×12×12 non-uniform k-mesh for the field's response in a reduced basis): 25 s on 4 vCPUs (AMD EPYC).", "The learned potential PET-MAD, relaxation, and quasi-harmonic phonons in supercells (2-atom unit cell): 18 s on 4 vCPUs (AMD EPYC).", "Our DFT code, r²SCAN single point with band energies, 7 runs (2 atoms, 7×7×7 k-mesh, bands at 84 k-points): 2 s each on 4 vCPUs (AMD EPYC), summing to 14 s.", "The learned potential PET-OMat, relaxation, and quasi-harmonic phonons in supercells (2-atom unit cell): 15 s on 4 vCPUs (AMD EPYC)."]}}